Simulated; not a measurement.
{"formula": "Y12Cu6Ga", "space_group": "Im-3", "property": "Bader charges", "method": {"name": "r²SCAN, with Bader's analysis of the density", "program": "our DFT code", "known_error": "In our tests on over 100 crystals, our DFT code's and VASP's mean charges of an element differed by 0.01 e in the median, and by about 0.3 e at most, in perchlorates, where our DFT code's match a calculation with all the electrons."}, "notes": ["A Bader charge is not an oxidation state: in a salt it's usually smaller, and in an alloy it also counts how the atoms share the space.", "Our own script averages the atoms' charges, and gives any maximum of the density on a bond between two like atoms of a non-metal or metalloid to those atoms.", "Electrons between the atoms, as in an electride, count as an atom's unless the density has a maximum there."], "caution": "Some of these results are doubtful; see the notes after them.", "values": {"mean_charges_e": {"Y": null, "Cu": -1.86, "Ga": -2.57}, "mean_basin_volumes_Å3": {"Y": 20.8, "Cu": 27.8, "Ga": 44.9}, "electrons_outside_the_atoms_per_formula_unit": null}, "structure": {"cell": {"a": 9.83}, "sites": [["Y", "24g", 0, 0.1873, 0.2974], ["Cu", "12e", 0.1235, 0, 0.5], ["Ga", "2a", 0, 0, 0]], "relaxed_in": "r²SCAN", "starting_structure": "a calculated one from the Alexandria database"}, "ground_state": {"method": "r²SCAN", "program": "our DFT code", "energy_above_hull_meV_per_atom": 23, "magnetic_order": "none"}, "notes_on_the_results": {"notes": ["The density has maxima away from the nuclei, whose 1.31 electrons per formula unit belong to no atom.", "Some are so faint that a small change of the density could remove them. Y has +1.25 e with them and about +1.14 without, so its charge is not settled.", "The basins leave out 3% of the cell, where the density is under 0.001 electrons per bohr³ or belongs to no atom."]}, "run_times": {"this_property": ["Our DFT code, r²SCAN single point with Bader charges (19 atoms, 6×6×6 k-mesh): 24 s on 16 vCPUs (Intel Xeon)."]}}